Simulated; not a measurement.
{"formula": "KCdGeBr5", "space_group": "C2/c", "property": "refractive index and optical absorption", "method": {"name": "r²SCAN+rVV10 by independent particles, moved to HSE06's gap, without excitons, local fields, phonons or spin–orbit coupling", "program": "dft", "known_error": "In our tests on 54 crystals with direct gaps over 1.2 eV, it missed the refractive index measured below the gap by 3% on average, while Abbe numbers were about a quarter too high, and absorption near the edge was often only half the measured."}, "notes": ["The onsets share the error of HSE06's gap. In our tests on 31 oxides and halides of Zn, Cd, Ga, In, Ge, Sn or Sb, HSE06's gap was nearly always narrower than the measured one, by 0.55 eV on average.", "The remaining notes are on the crystal's structure and ground state.", "The gap of a halide in r²SCAN+rVV10 is typically 25 to 35% too narrow, by our tests."], "values": {"refractive_index_at_long_wavelengths": 2.03, "electronic_permittivity": 4.13, "refractive_index_at_589_nm": 2.14, "refractive_index_at_589_nm_by_polarisation": {"along b": 2.08, "nearly perpendicular to the bc plane": 2.09, "at 3° from c": 2.26}, "birefringence_at_long_wavelengths": 0.115, "birefringence_at_589_nm": 0.173, "abbe_number": 11, "onset_of_direct_absorption_at_1_per_μm_eV": 3.14, "onset_above_band_gap_eV": 0.18, "onset_of_direct_absorption_at_10_per_μm_eV": 3.32, "direct_absorption_at_589_nm_per_μm": 0, "efficiency_of_an_ideal_solar_cell_0.5_μm_thick_by_direct_absorption_percent": 2.9}, "structure": {"cell": {"a": 9.2, "b": 12.329, "c": 10.125, "beta": 112.38}, "sites": [["K", "4e", 0, 0.3476, 0.25], ["Cd", "4e", 0, 0.6837, 0.25], ["Ge", "4a", 0, 0, 0], ["Br", "4e", 0, 0.0815, 0.25], ["Br", "8f", 0.1274, 0.2055, 0.6053], ["Br", "8f", 0.1864, 0.4387, 0.9573]], "relaxed_in": "r²SCAN+rVV10", "starting_structure": "a calculated one from the Alexandria database"}, "ground_state": {"method": "r²SCAN+rVV10", "program": "dft", "energy_above_hull_meV_per_atom": 67, "magnetic_order": "none"}, "notes_on_the_results": {"notes": ["Every transition is moved up by 0.49 eV, which makes the least direct gap 3.12 eV, as in HSE06. The band gap in HSE06 is 2.97 eV, and without phonons nothing is absorbed between the two.", "The transition across r²SCAN+rVV10's least direct gap, at Γ, is allowed: its Kane energy 2|p|²/m is 1.29 eV, as a mean over polarisations.", "Some polarisation reaches 1 per μm at 3.12 eV, and at 3.60 eV all of them do, a spread of 0.47 eV. The first polarisation lies at 24° from c and the last along b, 90° apart.", "Up to 10 eV, the mean ε₂, smoothed by 0.1 eV, has peaks of 5.3 at 5.1 eV and 4.9 at 5.8 eV.", "Sunlight (AM1.5G) offers 2.0 mA/cm² above the band gap of 2.97 eV, of which a film 500 nm thick on a mirror, with no reflection at its front, absorbs 1.2 by direct transitions. With only the radiative loss of a perfect absorber with that gap, a film's efficiency would be 2.9%."]}, "run_times": {"this_property": ["HSE06 single point with band energies (16 atoms, 3×3×3 k-mesh, bands at 4 k-points): 22 s on 32 vCPUs (Intel Xeon).", "r²SCAN+rVV10 single point with independent-particle optics (16 atoms, 36 k-points, 18-point k-mesh for the optics, 170 bands, k·p interpolation between the k-points): 2.6 min on 4 vCPUs (Intel Xeon).", "r²SCAN+rVV10 single point with independent-particle optics (16 atoms, 36 k-points, 1 k-point for the optics, 38 empty bands): 68 s on 4 vCPUs (Intel Xeon).", "Together these used 27 vCPU-minutes."]}}